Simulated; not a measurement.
{"formula": "Tl2RuCl6", "space_group": "I4/mmm", "property": "magnetocrystalline anisotropy and orbital moments", "method": {"name": "r²SCAN with spin–orbit coupling, in the projected form, by second variation, and then self-consistently", "program": "dft", "known_error": "Our tests hardly cover such a crystal, and so don't give its error. r²SCAN has no unique form for spins that can tilt. On 60 random magnets with small cells, in the DFT code but with older PAW data and coarser k-meshes, the spin–orbit part in its multicollinear form, which we trust less, differed from the projected form's by a median of 21%, and had the other sign for 6."}, "notes": ["In the calculated order, spins are opposed in all of the Ru–Ru pairs at 6.77 Å and in none at 6.98 Å. The real crystal's pattern can be another.", "With 4d and 5d ions we have set three insulators against measurements, whose sizes are uncertain by a factor of two or three. For SrRu₂O₆ and NaOsO₃ r²SCAN gave the measured easy axis, but a smaller size, by up to about five times, or fifteen with canting left out. For (NH₄)₂ReF₆, with rubidium standing in for its ammonium, it gave about twice the size that a powder's susceptibility suggests, and the other sign.", "An element's sites are numbered as they come in the structure.", "The remaining notes are on the crystal's structure and ground state.", "Without a U, the gap in r²SCAN+rVV10 of a compound with moments on an open d shell can be several times too narrow.", "The magnetic orders were compared without spin–orbit coupling, which is strong on Ru, and can change which is lowest.", "r²SCAN+rVV10 can choose the wrong magnetic order, or give one to a crystal that really has none."], "caution": "The crystal's structure or ground state is in some doubt; see the notes after the results.", "structure": {"cell": {"a": 6.977, "c": 9.277}, "sites": [["Tl", "4d", 0, 0.5, 0.25], ["Ru", "2a", 0, 0, 0], ["Cl", "4e", 0, 0, 0.2476], ["Cl", "8h", 0.2378, 0.2378, 0]], "relaxed_in": "r²SCAN+rVV10", "starting_structure": "a calculated one, made by putting other elements into a structure from the Materials Project or the Crystallography Open Database and relaxing it with the learned potential PET-OMat"}, "values": {"anisotropy_constant_MJ_per_m3": -4.27, "anisotropy_energy_meV_per_magnetic_atom": -6.0, "easy_plane_at_right_angles_to": "c", "direction_is_clear_of_the_known_error": null, "orbital_moments_μB": {"spins along c": {"Ru": 0.017, "Cl2": 0.0, "Cl1": -0.001}, "spins along a": {"Ru": 0.117, "Cl2": 0.008, "Cl1": 0.008}}}, "ground_state": {"method": "r²SCAN+rVV10", "program": "dft", "energy_above_hull_meV_per_atom": 0, "magnetic_order": "antiferromagnetic"}, "notes_on_the_results": {"notes": ["These values may be far off, even in sign, since it is an insulator whose Ru has 3 of one spin's d orbitals, and 1 of the other's, over 80% full. If its 4d or 5d ion has four d electrons, as its orbitals' occupations suggest, spin–orbit coupling may really cancel the moment.", "Spin–orbit coupling is added to the collinear state by second variation, and then self-consistently. In r²SCAN the spin moments within atomic spheres are Ru ±1.29, Cl1 ±0.08 μB. Without spin–orbit coupling, and on a rough k-mesh, the gap is about 0.3 eV. With the coupling, the narrowest in the self-consistent runs is 0.29 eV.", "The spins come out lying in the plane at right angles to c. Along c they cost 6.02 meV per magnetic atom more, so K = −4.27 MJ/m³.", "In meV per magnetic atom, the energy along a less that along c is made of −6.05 from spin–orbit coupling in second variation, +0.03 from making it self-consistent and +0.00 from the dipolar fields between the atoms (without a sample's shape). Half the change in each element's spin–orbit energy is Tl +0.72, Ru −6.48, Cl −0.56. That splits what two elements cause together equally between them, and would add up to the first part if second order were exact.", "Orbital moments are means over a site's atoms, projected on orthogonalised (Löwdin) atomic orbitals, in second variation, and positive where parallel to the atom's spin.", "The dipolar part is summed over the spin density of the run without spin–orbit coupling. It leaves out each atom's field on itself, taking an atom to be all the points that lie nearest to it.", "In its projected form, r²SCAN sees the spin density only along the direction that is being tested, so a tilt of the spins away from that direction has no exchange field.", "The finest k-mesh has 256 points, with a smearing of 0.05 eV. The directions are compared by their free energies at that smearing. The PAW data and the cutoff, of 495 eV, are the defaults of the DFT code.", "The anisotropy is for 0 K, and includes the dipolar energy. We haven't tested the orbital moments against measurements. The anisotropy belongs to the distorted crystal, and can be quite different in space group Fm-3m, with which the relaxation began.", "The remaining notes are on the crystal's structure and ground state.", "The crystal's relaxation began in space group Fm-3m with 9 atoms in the primitive cell, and didn't keep that symmetry.", "Against the structure on which the magnetic orders were first compared, the lowest one's relaxation strains the crystal by up to 3.7% and shifts atoms by up to 0.06 Å."]}, "run_times": {"this_property": ["r²SCAN single point (18 atoms, 32 k-points, spin-polarised): 13 s on 16 vCPUs (Intel Xeon).", "NumPy and SciPy, dipolar sum over the spin density: 6 s on 16 vCPUs (Intel Xeon).", "r²SCAN single point with force-theorem magnetic anisotropy, continued from the converged state, 2 runs (18 atoms, 32 k-points, spin-polarised): 38 s and 79 s (256-point k-mesh for the non-self-consistent bands) on 16 vCPUs (Intel Xeon).", "r²SCAN+SOC single point, 2 runs (18 atoms, 256 k-points, non-collinear): 67 to 97 s each on 16 vCPUs (Intel Xeon).", "Together these used 80 vCPU-minutes."]}}